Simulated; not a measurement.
{"formula": "CsFeCl3·2H2O", "space_group": "Pcca", "property": "magnetic ground state among collinear orders", "method": {"name": "r²SCAN+U (U = 2.5 eV on Fe)", "program": "dft", "known_error": "On oxides and halides with a U in our tests, it told rightly whether a magnet has a net moment or is an antiferromagnet in 158 of 184, missed measured ordered moments by 0.3 μB on average, and gave an order to 10 of 11 that really have none. Its competing phases and elements may have used one too. Put on one zero, their energies agreed within 0.13 meV per atom in nine of ten, but about one magnetic run in fifty ended in another state."}, "notes": ["The moments are spins alone, and a site's is that within a sphere whose radius is about 0.4 of its atom's shortest bond.", "In our tests on five chlorides and bromides, the gap in r²SCAN with a U was up to 1.5 eV too narrow."], "caution": "Some of these results are doubtful; see the notes after them.", "structure": {"cell": {"a": 8.953, "b": 7.286, "c": 11.382}, "sites": [["Cs", "4d", 0.25, 0, 0.1465], ["Fe", "4c", 0, 0.4727, 0.25], ["O", "8f", 0.0688, 0.3141, 0.867], ["H", "8f", 0.0214, 0.3132, 0.9443], ["H", "8f", 0.1764, 0.3063, 0.881], ["Cl", "4e", 0.25, 0.5, 0.1512], ["Cl", "8f", 0.088, 0.2322, 0.3896]], "relaxed_in": "r²SCAN+U (U = 2.5 eV on Fe)", "starting_structure": "a measured one, of the deuterated compound, from the Crystallography Open Database"}, "values": {"magnetic_order": "antiferromagnetic", "kind_of_order_is_decided_in_this_method": true, "net_moment_μB_per_formula_unit": 0.0, "site_moments_μB": {"Fe": [3.49, -3.49]}, "list_of_orders": [{"order": "spins opposed in all of the Fe–Fe pairs at 4.49 Å, all at 5.70 Å and all at 7.29 Å", "energy_meV_per_magnetic_atom": -1.2}, {"order": "the ground state's order (spins opposed in all of the Fe–Fe pairs at 4.49 Å, all at 5.70 Å and none at 7.29 Å)", "energy_meV_per_magnetic_atom": -1.2}, {"order": "spins opposed in all of the Fe–Fe pairs at 4.49 Å, half at 5.70 Å and all at 7.29 Å", "energy_meV_per_magnetic_atom": -1.2}, {"order": "spins opposed in all of the Fe–Fe pairs at 4.49 Å, none at 5.70 Å and all at 7.29 Å", "energy_meV_per_magnetic_atom": -1.2}, {"order": "parallel spins", "energy_meV_per_magnetic_atom": 0}]}, "ground_state": {"method": "r²SCAN+U", "program": "dft", "energy_above_hull_meV_per_atom": 0}, "notes_on_the_results": {"notes": ["By their coarse meshes of k-points, the list's energies can be several meV off.", "Spins are opposed in all of the Fe–Fe pairs at 4.49 Å and in all at 5.70 Å. The spins form alternating (101) layers, 3.5 Å apart.", "This is the lowest state found from 19 collinear starts. The list's distances and energies, per Fe, are from rougher runs with fewer k-points, on the structure relaxed from parallel spins. With the full k-points, and relaxed only where that promised a gain, this state lies 1.2 meV per Fe below parallel spins. Relaxing this order promised next to no gain, so its structure is the one to which the parallel start relaxed. The list leaves out further states, from −1.2 up.", "The electrons with a U may settle in several states, and this is the lowest that a search found in this cell."]}}